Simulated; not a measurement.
{"series": "Core levels after a step on amorphous InGaZnO₄ with 6.9 OH per nm²: first a precursor of Sn binds at O–H and loses NMe₂ as HNMe₂; and in this step H₂O replaces the grafted group's NMe₂ with OH, releasing HNMe₂", "what_changes": "the rest of the precursor", "about": "These values are gathered from the members' own records, and the series may have further members that aren't given here. A pair of members is compared in the methods that have both. The methods disagree on it if two put it in opposite orders, each by more than any stated margin, and it's otherwise too close to tell if one is within that margin. Signs are counted likewise. A percentage is null where the mean size is within the margin. Agreement between methods doesn't show that they're right.", "quantities": [{"quantity": "Sn 3d5/2 binding energy from the clean face's vacuum level, in eV", "methods_and_checks": ["Plane-wave PAW DFT in VASP 6.6.1, as the difference of total energies with and without a core hole, corrected on a surface for the hole's periodic images. Each functional takes the same structure, which r²SCAN+rVV10 in our DFT code relaxed, mostly from a learned potential's proposal. Each element's binding energies are tied to one measured line, so the functionals' agreement on their size shows little, and it's their changes between members that test them. The runs have a frozen core, and on our test molecules r²SCAN's 2p shifts of Al, Si, P and S were on average 6 to 7% larger than all-electron PySCF's, by up to 0.6 eV, and some metals' were off by as large a share or more. A small shift whose initial- and final-state parts nearly cancel can be off by a larger one. A member with unlike atoms of an element gives the sort that its note names. Unless the quantity names an element, that atom can be of another element from one member to the next, as the one that binds comes first. Outside metals each face has its own zero, its vacuum level, so a change of binding energy between faces includes that of their potentials, and spectra wouldn't show it as it stands. Members can differ in their site and coverage, and their own records have the known errors."], "members": [{"member": "Sn(NMe₂)₄", "note": "3d5/2 of Sn in C4H13N2OSn, bonded to O and 2 N, and to 3 O of the surface; its sort is unchecked against measurements", "r²SCAN": 490.78, "HSE06": 490.9, "PBEsol": 490.59}, {"member": "Sn(iPr)(NMe₂)₃", "note": "3d5/2 of Sn in C5H14NOSn, bonded to O, C and N, and to 2 O of the surface; its sort is unchecked against measurements", "r²SCAN": 491.13, "HSE06": 491.27, "PBEsol": 490.9}, {"member": "SnMe(NMe₂)₃", "note": "3d5/2 of Sn in C3H10NOSn, bonded to O, C and N, and to 2 O of the surface; its sort is unchecked against measurements", "r²SCAN": 491.63, "HSE06": 491.77, "PBEsol": 491.38}], "agreement": {"margin": 0.1, "all methods": {"on_each_member's_sign": {"agree": 3, "disagree": 0}, "on_each_pair's_order": {"agree": 3, "disagree": 0}}, "HSE06 against r²SCAN": {"on_each_member's_sign": {"agree": 3, "disagree": 0}, "on_each_pair's_order": {"agree": 3, "disagree": 0}, "mean_difference": 0.133, "mean_absolute_difference_as_percent_of_the_mean_size": 0.0, "mean_absolute_difference_in_changes_between_members_as_percent_of_their_mean_size": 2.4}, "PBEsol against r²SCAN": {"on_each_member's_sign": {"agree": 3, "disagree": 0}, "on_each_pair's_order": {"agree": 3, "disagree": 0}, "mean_difference": -0.223, "mean_absolute_difference_as_percent_of_the_mean_size": 0.0, "mean_absolute_difference_in_changes_between_members_as_percent_of_their_mean_size": 7.1}}}, {"quantity": "N 1s binding energy from the clean face's vacuum level, in eV", "methods_and_checks": ["Plane-wave PAW DFT in VASP 6.6.1, as the difference of total energies with and without a core hole, corrected on a surface for the hole's periodic images. Each functional takes the same structure, which r²SCAN+rVV10 in our DFT code relaxed, mostly from a learned potential's proposal. Each element's binding energies are tied to one measured line, so the functionals' agreement on their size shows little, and it's their changes between members that test them. The runs have a frozen core, and on our test molecules r²SCAN's 2p shifts of Al, Si, P and S were on average 6 to 7% larger than all-electron PySCF's, by up to 0.6 eV, and some metals' were off by as large a share or more. A small shift whose initial- and final-state parts nearly cancel can be off by a larger one. A member with unlike atoms of an element gives the sort that its note names. Unless the quantity names an element, that atom can be of another element from one member to the next, as the one that binds comes first. Outside metals each face has its own zero, its vacuum level, so a change of binding energy between faces includes that of their potentials, and spectra wouldn't show it as it stands. Members can differ in their site and coverage, and their own records have the known errors."], "members": [{"member": "Sn(NMe₂)₄", "note": "1s of N in C4H13N2OSn, bonded to 2 C and Sn, and to Ga of the surface; its sort is unchecked against measurements", "r²SCAN": 403.33, "HSE06": 403.4, "PBEsol": 403.52}, {"member": "Sn(iPr)(NMe₂)₃", "note": "1s of N in C5H14NOSn, bonded to 2 C and Sn, and to Ga of the surface; its sort is unchecked against measurements", "r²SCAN": 403.73, "HSE06": 403.85, "PBEsol": 403.84}, {"member": "SnMe(NMe₂)₃", "note": "1s of N in C3H10NOSn, bonded to 2 C and Sn, and to Ga of the surface; its sort is unchecked against measurements", "r²SCAN": 403.93, "HSE06": 404.04, "PBEsol": 404.03}], "agreement": {"margin": 0.1, "all methods": {"on_each_member's_sign": {"agree": 3, "disagree": 0}, "on_each_pair's_order": {"agree": 3, "disagree": 0}}, "HSE06 against r²SCAN": {"on_each_member's_sign": {"agree": 3, "disagree": 0}, "on_each_pair's_order": {"agree": 3, "disagree": 0}, "mean_difference": 0.1, "mean_absolute_difference_as_percent_of_the_mean_size": 0.0, "mean_absolute_difference_in_changes_between_members_as_percent_of_their_mean_size": 8.3}, "PBEsol against r²SCAN": {"on_each_member's_sign": {"agree": 3, "disagree": 0}, "on_each_pair's_order": {"agree": 3, "disagree": 0}, "mean_difference": 0.133, "mean_absolute_difference_as_percent_of_the_mean_size": 0.0, "mean_absolute_difference_in_changes_between_members_as_percent_of_their_mean_size": 15.0}}}, {"quantity": "O 1s binding energy from the clean face's vacuum level, in eV", "methods_and_checks": ["Plane-wave PAW DFT in VASP 6.6.1, as the difference of total energies with and without a core hole, corrected on a surface for the hole's periodic images. Each functional takes the same structure, which r²SCAN+rVV10 in our DFT code relaxed, mostly from a learned potential's proposal. Each element's binding energies are tied to one measured line, so the functionals' agreement on their size shows little, and it's their changes between members that test them. The runs have a frozen core, and on our test molecules r²SCAN's 2p shifts of Al, Si, P and S were on average 6 to 7% larger than all-electron PySCF's, by up to 0.6 eV, and some metals' were off by as large a share or more. A small shift whose initial- and final-state parts nearly cancel can be off by a larger one. A member with unlike atoms of an element gives the sort that its note names. Unless the quantity names an element, that atom can be of another element from one member to the next, as the one that binds comes first. Outside metals each face has its own zero, its vacuum level, so a change of binding energy between faces includes that of their potentials, and spectra wouldn't show it as it stands. Members can differ in their site and coverage, and their own records have the known errors."], "members": [{"member": "Sn(NMe₂)₄", "note": "1s of O in C4H13N2OSn, bonded to H and Sn; its sort is unchecked against measurements", "r²SCAN": 535.33, "HSE06": 535.32, "PBEsol": 535.35}, {"member": "Sn(iPr)(NMe₂)₃", "note": "1s of O in C5H14NOSn, bonded to H and Sn; its sort is unchecked against measurements", "r²SCAN": 535.56, "HSE06": 535.58, "PBEsol": 535.52}, {"member": "SnMe(NMe₂)₃", "note": "1s of O in C3H10NOSn, bonded to H and Sn, and to Ga of the surface; its sort is unchecked against measurements", "r²SCAN": 536.41, "HSE06": 536.43, "PBEsol": 536.34}], "agreement": {"margin": 0.1, "all methods": {"on_each_member's_sign": {"agree": 3, "disagree": 0}, "on_each_pair's_order": {"agree": 3, "disagree": 0}}, "HSE06 against r²SCAN": {"on_each_member's_sign": {"agree": 3, "disagree": 0}, "on_each_pair's_order": {"agree": 3, "disagree": 0}, "mean_difference": 0.01, "mean_absolute_difference_as_percent_of_the_mean_size": 0.0, "mean_absolute_difference_in_changes_between_members_as_percent_of_their_mean_size": 2.8}, "PBEsol against r²SCAN": {"on_each_member's_sign": {"agree": 3, "disagree": 0}, "on_each_pair's_order": {"agree": 3, "disagree": 0}, "mean_difference": -0.03, "mean_absolute_difference_as_percent_of_the_mean_size": 0.0, "mean_absolute_difference_in_changes_between_members_as_percent_of_their_mean_size": 8.3}}}, {"quantity": "C 1s binding energy from the clean face's vacuum level, in eV", "methods_and_checks": ["Plane-wave PAW DFT in VASP 6.6.1, as the difference of total energies with and without a core hole, corrected on a surface for the hole's periodic images. Each functional takes the same structure, which r²SCAN+rVV10 in our DFT code relaxed, mostly from a learned potential's proposal. Each element's binding energies are tied to one measured line, so the functionals' agreement on their size shows little, and it's their changes between members that test them. The runs have a frozen core, and on our test molecules r²SCAN's 2p shifts of Al, Si, P and S were on average 6 to 7% larger than all-electron PySCF's, by up to 0.6 eV, and some metals' were off by as large a share or more. A small shift whose initial- and final-state parts nearly cancel can be off by a larger one. A member with unlike atoms of an element gives the sort that its note names. Unless the quantity names an element, that atom can be of another element from one member to the next, as the one that binds comes first. Outside metals each face has its own zero, its vacuum level, so a change of binding energy between faces includes that of their potentials, and spectra wouldn't show it as it stands. Members can differ in their site and coverage, and their own records have the known errors."], "members": [{"member": "Sn(NMe₂)₄", "note": "1s of C in C4H13N2OSn, bonded to 3 H and N; the mean of 2 at 289.64 and 2 at 290.16 in r²SCAN; its sort is unchecked against measurements", "r²SCAN": 289.9, "HSE06": 289.92, "PBEsol": 289.91}, {"member": "Sn(iPr)(NMe₂)₃", "note": "1s of C in C5H14NOSn, bonded to 3 H and N; its sort is unchecked against measurements", "r²SCAN": 290.47, "HSE06": 290.54, "PBEsol": 290.39}, {"member": "SnMe(NMe₂)₃", "note": "1s of C in C3H10NOSn, bonded to 3 H and N; its sort is unchecked against measurements", "r²SCAN": 290.67, "HSE06": 290.73, "PBEsol": 290.57}], "agreement": {"margin": 0.1, "all methods": {"on_each_member's_sign": {"agree": 3, "disagree": 0}, "on_each_pair's_order": {"agree": 3, "disagree": 0}}, "HSE06 against r²SCAN": {"on_each_member's_sign": {"agree": 3, "disagree": 0}, "on_each_pair's_order": {"agree": 3, "disagree": 0}, "mean_difference": 0.05, "mean_absolute_difference_as_percent_of_the_mean_size": 0.0, "mean_absolute_difference_in_changes_between_members_as_percent_of_their_mean_size": 6.5}, "PBEsol against r²SCAN": {"on_each_member's_sign": {"agree": 3, "disagree": 0}, "on_each_pair's_order": {"agree": 3, "disagree": 0}, "mean_difference": -0.0567, "mean_absolute_difference_as_percent_of_the_mean_size": 0.0, "mean_absolute_difference_in_changes_between_members_as_percent_of_their_mean_size": 14.3}}}, {"quantity": "shift from the substrate's own line, of a surface atom that the species has changed, in eV", "methods_and_checks": ["Plane-wave PAW DFT in VASP 6.6.1, as the difference of total energies with and without a core hole, corrected on a surface for the hole's periodic images. Each functional takes the same structure, which r²SCAN+rVV10 in our DFT code relaxed, mostly from a learned potential's proposal. Each element's binding energies are tied to one measured line, so the functionals' agreement on their size shows little, and it's their changes between members that test them. The runs have a frozen core, and on our test molecules r²SCAN's 2p shifts of Al, Si, P and S were on average 6 to 7% larger than all-electron PySCF's, by up to 0.6 eV, and some metals' were off by as large a share or more. A small shift whose initial- and final-state parts nearly cancel can be off by a larger one. A member with unlike atoms of an element gives the sort that its note names. Unless the quantity names an element, that atom can be of another element from one member to the next, as the one that binds comes first. Outside metals each face has its own zero, its vacuum level, so a change of binding energy between faces includes that of their potentials, and spectra wouldn't show it as it stands. Members can differ in their site and coverage, and their own records have the known errors."], "members": [{"member": "Sn(NMe₂)₄", "note": "1s of surface O bonded to Ga and In, and to Sn of the species; its sort is unchecked against measurements", "r²SCAN": 0.36, "HSE06": 0.37, "PBEsol": 0.39}, {"member": "Sn(iPr)(NMe₂)₃", "note": "1s of surface O bonded to Zn and Ga, and to Sn of the species; its sort is unchecked against measurements", "r²SCAN": 0.19, "HSE06": 0.19, "PBEsol": 0.23}, {"member": "SnMe(NMe₂)₃", "note": "1s of surface O bonded to Zn and Ga, and to Sn of the species; its sort is unchecked against measurements", "r²SCAN": 0.41, "HSE06": 0.42, "PBEsol": 0.43}], "agreement": {"margin": 0.1, "all methods": {"on_each_member's_sign": {"agree": 3, "disagree": 0}, "on_each_pair's_order": {"agree": 2, "disagree": 0, "too_close_to_tell": 1}}, "HSE06 against r²SCAN": {"on_each_member's_sign": {"agree": 3, "disagree": 0}, "on_each_pair's_order": {"agree": 2, "disagree": 0, "too_close_to_tell": 1}, "mean_difference": 0.00667, "mean_absolute_difference_as_percent_of_the_mean_size": 2.1, "mean_absolute_difference_in_changes_between_members_as_percent_of_their_mean_size": 4.5}, "PBEsol against r²SCAN": {"on_each_member's_sign": {"agree": 3, "disagree": 0}, "on_each_pair's_order": {"agree": 2, "disagree": 0, "too_close_to_tell": 1}, "mean_difference": 0.03, "mean_absolute_difference_as_percent_of_the_mean_size": 9.4, "mean_absolute_difference_in_changes_between_members_as_percent_of_their_mean_size": 9.1}}}]}